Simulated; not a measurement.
{"formula": "Bi2AuSe2", "space_group": "P2_1/m", "property": "orbital make-up of the electronic states", "method": {"name": "r²SCAN+rVV10, with Löwdin's projections of the states", "program": "our DFT code", "known_error": "In our tests on 61 crystals, our DFT code and VASP agreed within 0.05 eV on a centre and 1 point on a share nine times in ten, but another choice of orbitals often changes a share by 10 to 60% of itself, and typically moves a centre by 0.1 eV, or by 0.3 for an early metal's d and 0.7 for a metal's p."}, "notes": ["Our DFT code projects the states on free atoms' orbitals, made orthogonal by Löwdin's method, and our own script averages over energy, so counts and shares are approximate.", "A shell's centre is the mean energy of the middle 80% of its filled states, over all its element's atoms, and its marks are the means around their 10% and 90% points. Its count includes its share of the bonds, so a formally empty shell has one too.", "Energies are from the Fermi level, and states are counted down to −12 eV, or −17 for Bi 6s, Bi 6p and Se 4p. A shell may have gaps between its marks, so its centre is a mean and needn't be a level. Weight in a distant band can pull a mark far out, and the centre too.", "Densities of states are of both spins, and are converged to about 5%, except beside narrow peaks and in dips. Those at the Fermi level are averaged over about 0.1 eV, so beside a steep edge they take in its tail.", "The rest of the states lies in shells that aren't named, such as most elements' outer s, or in no orbital, as between the atoms. Most metals' empty p shells aren't projected on, so their neighbours' counts and shares take in part of that weight.", "These states are calculated without spin–orbit coupling, which would split Au 5d, Bi 6p and Se 4p."], "caution": "The crystal's structure or ground state is in some doubt; see the notes after the results.", "structure": {"cell": {"a": 5.807, "b": 4.084, "c": 11.943, "beta": 100.43}, "sites": [["Bi", "2e", 0.1872, 0.25, 0.1303], ["Bi", "2e", 0.2875, 0.25, 0.5901], ["Au", "2e", 0.6622, 0.25, 0.9966], ["Se", "2e", 0.6627, 0.25, 0.2376], ["Se", "2e", 0.7865, 0.25, 0.5983]], "relaxed_in": "r²SCAN+rVV10", "starting_structure": "a calculated one from the Alexandria database"}, "values": {"filled_shells": {"Bi 6s": {"electrons_per_atom": 1.9, "centre_eV": -10.89, "lower_mark_eV": -13.5, "upper_mark_eV": -4.7}, "Bi 6p": {"electrons_per_atom": 2.6, "centre_eV": null, "lower_mark_eV": null, "upper_mark_eV": -0.8}, "Au 5d": {"electrons_per_atom": 9.7, "centre_eV": -4.44, "lower_mark_eV": -5.7, "upper_mark_eV": -2.9}, "Se 4p": {"electrons_per_atom": 4.6, "centre_eV": -2.94, "lower_mark_eV": -5.9, "upper_mark_eV": -1.2}}, "states_at_the_fermi_level_per_eV_per_atom": 0.19, "mean_states_per_eV_per_atom_in_ranges_from_the_fermi_level": {"−1.5 to 0 eV": 0.38, "−0.3 to 0 eV": 0.23, "0 to 0.3 eV": 0.16, "0 to 1.5 eV": 0.32}, "shares_at_the_fermi_level_percent": {"Bi 6p": 61, "Se 4p": 18, "Au 5d": 9, "Bi 6s": 1, "the rest": 11}, "states_at_the_fermi_level_per_eV_per_atom_of_its_element": {"Bi 6s": 0.005, "Bi 6p": 0.3, "Au 5d": 0.085, "Se 4p": 0.086}}, "ground_state": {"method": "r²SCAN+rVV10", "program": "our DFT code", "energy_above_hull_meV_per_atom": 108, "magnetic_order": "none"}, "notes_on_the_results": {"notes": ["Part of Bi 6p lies far down, among the s bands, which pull its lower mark down to −8.9 eV, and can pull its centre too, which comes out at −3.71 eV, so neither is given as a value.", "Within 1.5 eV of the Fermi level the density of states, per eV and atom and averaged over about 0.1 eV, is highest (0.81) at the lower end of that range. Within 1.5 eV of the Fermi level it is lowest (0.15) at +0.20 eV.", "The remaining notes are on the crystal's structure and ground state.", "The crystal's relaxation moved far from the starting structure.", "Spin–orbit coupling takes the ground state's density of states at the Fermi level from 0.19 to 0.23 per eV per atom."]}, "run_times": {"this_property": ["Our DFT code, r²SCAN+rVV10 single point with density of states (10 atoms, 162 k-points, 1,152-point k-mesh for the density of states): 41 s on 16 vCPUs (AMD EPYC)."]}}